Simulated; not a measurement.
{"formula": "LiAsF6", "space_group": "R-3", "property": "effective masses", "method": {"name": "r²SCAN without spin–orbit coupling or phonons, as the bare bands' conductivity masses, averaged over each edge's carriers at 300 K", "program": "The DFT code and BoltzTraP2 26.3.1", "known_error": "We have no test on bands as narrow as its holes', whose masses depend strongly on the functional, and whose real carriers often hop as small polarons, while in our tests the electrons' masses of 12 semiconductors were 8% off HSE06's."}, "notes": ["A carrier's mass is the harmonic mean over directions.", "The distance to the next band is the least at one k-point, among the states within 0.1 eV of the edge.", "Coordinates of k are in the reciprocal axes of the conventional cell.", "The remaining notes are on the crystal's structure and ground state.", "The gap of a halide in r²SCAN is typically 25 to 35% too narrow, by our tests."], "structure": {"cell": {"a": 4.943, "c": 13.069}, "sites": [["Li", "3a", 0, 0, 0], ["As", "3b", 0, 0, 0.5], ["F", "18f", 0.0289, 0.4009, 0.2435]], "relaxed_in": "r²SCAN", "starting_structure": "a calculated one from the Materials Project"}, "values": {"electron_mass_mₑ": 1.2, "electron_masses_by_direction_mₑ": {"in the ab plane": 1.3, "along c": 1.1}, "electron_density_of_states_mass_mₑ": 1.2, "effective_density_of_conduction_states_at_300_K_per_cm3": 3.3e+19, "conduction_bottom_at": "Γ", "distance_to_the_next_conduction_band_eV": "over 5", "hole_mass_mₑ": 26, "hole_masses_by_direction_mₑ": {"in the ab plane": 26, "along c": 27}, "hole_density_of_states_mass_mₑ": 48, "effective_density_of_valence_states_at_300_K_per_cm3": 8.4e+21, "valence_top_at": "near k = (0.12, 0.08, 0.22)", "distance_to_the_next_valence_band_eV": 0.0}, "ground_state": {"method": "r²SCAN", "program": "dft", "energy_above_hull_meV_per_atom": 0, "magnetic_order": "none"}, "notes_on_the_results": {"notes": ["Electrons, whose edge lies at Γ: 1.31 mₑ in the ab plane and 1.11 along c, with a harmonic mean of 1.23. Their density-of-states mass, with all bands and valleys, is 1.19 mₑ. At the edge's own wavevector, the next band lies 5.52 eV higher. Among the states within 0.1 eV of the edge, that vertical distance falls to about 5.32 eV.", "The valence band comes within 0.02 eV of its top at Γ too."]}, "run_times": {"this_property": ["r²SCAN single point with band energies, 4 runs (8 atoms, 100 k-points): from 5 s (bands at 1 k-point) to 8 s (bands at 191 k-points) on 4 vCPUs (AMD EPYC), summing to 27 s.", "r²SCAN single point with band energies, 2 runs (8 atoms, 100 k-points, bands at 320 k-points): 6 to 7 s each on 16 vCPUs (AMD EPYC).", "BoltzTraP2, band interpolation and Boltzmann transport (8 atoms, 7 bands, 326 irreducible k-points): 11 s on 4 vCPUs (AMD EPYC).", "Together these used 6.0 vCPU-minutes."]}}